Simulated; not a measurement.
{"formula": "PtGeSe", "space_group": "Pca2_1", "property": "phonon spectrum", "method": {"name": "harmonic phonons by finite displacements in r²SCAN", "program": "The DFT code for the forces and phonopy 4.13 for the interpolation, with our own scripts for the force constants and sums", "known_error": "In our tests of r²SCAN on insulators without moments, the highest optical frequency at Γ, without any longitudinal shift, was typically 1.3% from the measured one (91 crystals) and the entropy at 298 K 1.2% (62), with nine in ten within about 6 and 4%, but one soft polar mode was 30% too low."}, "notes": ["The force constants are from frozen waves at 8 distinct wavevectors, on a superlattice that is at least 12 Å across.", "The LO–TO splitting is from Born charges and ε∞ found by perturbation theory with r²SCAN.", "The optical frequencies at Γ are without the shift of the longitudinal modes.", "The sums over the modes are given whether or not the crystal survives to each temperature, and leave out anharmonicity and thermal expansion.", "An instability between the calculated wavevectors could be missed, as could a weak one to a uniform strain.", "The Debye temperature is that of a Debye spectrum with the same mean frequency, and can lie far from the usual one, which rests on the sound waves.", "The dispersion's lines are in the reciprocal axes of the conventional cell, and run from Γ up to the wave that doubles the primitive cell. A point with * is interpolated, which is least sure for the lowest branches, and can make a real mode imaginary. At ζ = 0 the longitudinal modes have their shift for that direction.", "Wavevectors q are in the reciprocal axes of the conventional cell.", "The values leave out spin–orbit coupling."], "structure": {"cell": {"a": 6.054, "b": 6.111, "c": 6.025}, "sites": [["Pt", "4a", -0.0095, 0.2605, 0], ["Ge", "4a", 0.1177, 0.6253, 0.1212], ["Se", "4a", 0.1166, 0.1368, 0.3886]], "relaxed_in": "r²SCAN", "starting_structure": "a measured one from the Crystallography Open Database"}, "values": {"has_imaginary_modes": false, "highest_frequency_cm-1": 276, "optical_frequencies_at_gamma_cm-1": [101, 101, 102, 102, 109, 110, 142, 142, 142, 166, 169, 172, 172, 180, 182, 187, 187, 191, 205, 209, 209, 225, 226, 228, 233, 235, 236, 241, 241, 242, 256, 258, 260], "highest_longitudinal_frequency_at_gamma_cm-1": 276, "frequencies_at_zone_boundary_cm-1": {"q = (0, 1/2, 0)": [60, 62, 71, 74, 103, 112, 114, 119, 120, 131, 133, 135, 154, 156, 158, 160, 189, 192, 197, 200, 202, 202, 204, 206, 222, 223, 232, 233, 233, 241, 242, 246, 249, 254, 256, 271], "q = (1/2, 0, 0)": [66, 66, 68, 68, 109, 109, 122, 122, 124, 124, 129, 129, 153, 153, 160, 160, 187, 187, 194, 194, 205, 205, 211, 211, 221, 221, 231, 231, 240, 240, 244, 244, 251, 251, 261, 261], "q = (0, 0, 1/2)": [67, 67, 67, 67, 115, 115, 118, 118, 126, 126, 127, 127, 154, 154, 159, 159, 187, 187, 194, 194, 204, 204, 214, 214, 225, 225, 227, 227, 237, 237, 246, 246, 252, 252, 260, 260], "q = (1/2, 1/2, 0)": [82, 82, 94, 94, 99, 99, 108, 108, 130, 130, 137, 137, 145, 145, 150, 150, 190, 190, 200, 200, 201, 201, 210, 210, 225, 225, 232, 232, 240, 240, 249, 249, 253, 253, 263, 263], "q = (0, 1/2, 1/2)": [88, 88, 90, 90, 104, 104, 106, 106, 128, 128, 138, 138, 146, 146, 147, 147, 191, 191, 194, 194, 202, 202, 212, 212, 227, 227, 229, 229, 243, 243, 250, 250, 254, 254, 259, 259], "q = (1/2, 0, 1/2)": [92, 92, 92, 92, 102, 102, 102, 102, 132, 132, 132, 132, 148, 148, 148, 148, 192, 192, 192, 192, 209, 209, 209, 209, 227, 227, 227, 227, 244, 244, 244, 244, 260, 260, 260, 260], "q = (1/2, 1/2, 1/2)": [99, 99, 99, 99, 103, 103, 103, 103, 125, 125, 125, 125, 153, 153, 153, 153, 182, 182, 182, 182, 213, 213, 213, 213, 232, 232, 232, 232, 246, 246, 246, 246, 263, 263, 263, 263]}, "dispersion_cm-1": {"(ζ, 0, 0)": {"ζ = 0": [0, 0, 0, 101, 101, 102, 104, 109, 110, 142, 143, 143, 166, 169, 172, 174, 180, 182, 187, 191, 191, 205, 209, 212, 225, 226, 228, 235, 236, 237, 241, 242, 250, 257, 258, 260], "ζ = 1/4*": [35, 35, 67, 93, 93, 108, 112, 112, 112, 136, 137, 140, 159, 162, 164, 167, 184, 187, 190, 194, 198, 205, 210, 211, 223, 225, 231, 233, 233, 240, 241, 246, 251, 253, 258, 262], "ζ = 1/2": [66, 66, 68, 68, 109, 109, 122, 122, 124, 124, 129, 129, 153, 153, 160, 160, 187, 187, 194, 194, 205, 205, 211, 211, 221, 221, 231, 231, 240, 240, 244, 244, 251, 251, 261, 261]}, "(0, ζ, 0)": {"ζ = 0": [0, 0, 0, 101, 102, 102, 102, 109, 110, 142, 143, 143, 166, 169, 172, 175, 180, 182, 187, 187, 192, 206, 209, 209, 225, 226, 228, 233, 235, 236, 241, 242, 242, 256, 258, 276], "ζ = 1/4*": [34, 34, 65, 92, 95, 106, 110, 111, 113, 137, 139, 140, 161, 162, 164, 166, 185, 190, 192, 193, 195, 204, 207, 208, 224, 224, 232, 233, 234, 235, 243, 243, 246, 255, 257, 274], "ζ = 1/2": [60, 62, 71, 74, 103, 112, 114, 119, 120, 131, 133, 135, 154, 156, 158, 160, 189, 192, 197, 200, 202, 202, 204, 206, 222, 223, 232, 233, 233, 241, 242, 246, 249, 254, 256, 271]}, "(0, 0, ζ)": {"ζ = 0": [0, 0, 0, 101, 102, 102, 103, 109, 110, 142, 143, 143, 166, 172, 172, 172, 181, 187, 187, 188, 191, 205, 209, 209, 225, 228, 230, 233, 235, 241, 241, 242, 246, 256, 258, 260], "ζ = 1/4*": [35, 35, 68, 93, 94, 107, 110, 111, 115, 136, 137, 139, 161, 163, 164, 166, 183, 187, 190, 195, 196, 209, 210, 210, 224, 226, 231, 231, 232, 240, 244, 246, 248, 254, 259, 260], "ζ = 1/2": [67, 67, 67, 67, 115, 115, 118, 118, 126, 126, 127, 127, 154, 154, 159, 159, 187, 187, 194, 194, 204, 204, 214, 214, 225, 225, 227, 227, 237, 237, 246, 246, 252, 252, 260, 260]}}, "density_of_states": {"bin_width_cm-1": 20, "percent_of_modes": [0, 0, 1, 3, 7, 11, 10, 10, 2, 12, 10, 14, 16, 4]}, "mean_frequency_cm-1": 177, "mean_frequency_by_element_cm-1": {"Pt": 136, "Ge": 206, "Se": 189}, "debye_temperature_of_the_mean_frequency_K": 340, "widest_gap_cm-1": 7, "branch_groups": [{"branches": 24, "range_cm-1": [0, 214], "kinetic_energy_percent": {"Pt": 44, "Se": 39, "Ge": 17}}, {"branches": 12, "range_cm-1": [221, 276], "kinetic_energy_percent": {"Ge": 66, "Se": 22, "Pt": 13}}], "zero_point_energy_meV_per_atom": 33.0, "vibrational_free_energy_meV_per_atom": {"50 K": 33, "100 K": 30, "200 K": 13, "298 K": -15, "600 K": -143, "1000 K": -371}, "vibrational_entropy_J_per_K_mol_atoms": {"50 K": 2.4, "100 K": 9.5, "200 K": 22.5, "298 K": 31.5, "600 K": 48.3, "1000 K": 60.9}, "isochoric_heat_capacity_J_per_K_mol_atoms": {"50 K": 5.8, "100 K": 14.9, "200 K": 21.6, "298 K": 23.3, "600 K": 24.5, "1000 K": 24.8}, "isochoric_specific_heat_at_298_K_J_per_g_K": 0.202, "mean_on_site_force_constant_N_per_m": {"Pt": 246, "Ge": 197, "Se": 176}, "rms_displacement_along_one_axis_at_298_K_Å": {"Pt": 0.058, "Ge": 0.066, "Se": 0.064}, "rms_displacement_along_one_axis_at_0_K_Å": {"Pt": 0.027, "Ge": 0.036, "Se": 0.035}, "rms_displacement_by_axis_at_298_K_Å": {"Pt": {"a": 0.058, "b": 0.058, "c": 0.058}, "Ge": {"a": 0.065, "b": 0.066, "c": 0.066}, "Se": {"a": 0.063, "b": 0.064, "c": 0.064}}}, "ground_state": {"method": "r²SCAN", "program": "dft", "energy_above_hull_meV_per_atom": 0, "magnetic_order": "none"}, "notes_on_the_results": {"notes": ["The zone's boundary is listed only where a wave doubles the cell. The softest mode there has 57% of its kinetic energy on Pt, 28% on Ge and 14% on Se, and moves the atoms mostly along c. Ge moves furthest.", "The remaining notes are on the crystal's structure and ground state.", "At its size, the gap in r²SCAN is typically 20 to 40% too narrow, by our tests, and can be under half the real one."]}, "run_times": {"this_property": ["r²SCAN single point (12 atoms, 256 k-points): 77 s on 4 vCPUs (AMD EPYC).", "r²SCAN single point, 81 runs: from 26 s (12 atoms, 256 k-points) to 95 s (24 atoms, 128 k-points) on 16 vCPUs (AMD EPYC), summing to 85 min.", "r²SCAN DFPT permittivity and Born charges with their ground state (12 atoms, 96 k-points, 8×8×8 k-mesh for the density and further k-points of its own for the field's response): 2.2 min on 16 vCPUs (AMD EPYC).", "phonopy, phonon spectrum and thermal properties from given force constants (12 atoms): 3 s on 4 vCPUs (AMD EPYC).", "phonopy, phonon density of states from given force constants (12 atoms): 1 s on 4 vCPUs (AMD EPYC).", "phonopy, phonon dispersion from given force constants (12 atoms): 1 s on 4 vCPUs (AMD EPYC).", "Together these used 23 vCPU-hours."]}}